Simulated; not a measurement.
{"formula": "RbMnHP3O10", "space_group": "C2", "property": "relaxed structure and formation energy", "method": {"name": "r²SCAN+U (U = 1.7 eV on Mn)", "program": "dft", "known_error": "On oxides and halides with a U in our tests, it missed measured formation enthalpies by 0.03 eV per atom and volumes by 1% on average. Its competing phases and elements may have used one too. Put on one zero, their energies agreed within 0.13 meV per atom in nine of ten, but about one magnetic run in fifty ended in another state."}, "notes": ["A learned potential took the relaxation's first steps, and DFT finished it. No distortion of lower symmetry was looked for, except any that an order of spins or orbitals brings, so the crystal may be unstable against one.", "The hull is built from a list of measured and predicted phases of these elements, in the same method. Most of those were relaxed by a learned potential and then loosely by DFT, which in a few left the potential's cell as it was.", "The energies of the metals with a U, and of O₂, F₂ and Cl₂, each have a shift that is fitted to measured formation enthalpies.", "A label such as Mn1 counts that element's sites, in the structure's order.", "The formation energy is relative to bcc Rb, Mn's fitted energy, H₂ molecules, black P (measured enthalpies usually start from red P or else from white P, which lies higher) and O₂'s fitted energy.", "In our tests on oxides, the gap in r²SCAN with a U missed measured ones by 0.5 eV on average, and was about as often too wide as too narrow.", "r²SCAN+U can choose the wrong magnetic order, or give one to a crystal that really has none."], "caution": "Some of these results are doubtful; see the notes after them.", "structure": {"cell": {"a": 12.282, "b": 8.573, "c": 8.877, "beta": 107.04}, "sites": [["Rb", "4c", 0.2366, 0, 0.2634], ["Mn", "2a", 0, 0.3347, 0], ["Mn", "2b", 0, 0.8438, 0.5], ["H", "2a", 0, 0.7545, 0], ["H", "2b", 0, 0.2625, 0.5], ["P", "4c", 0.0303, 0.6215, 0.2291], ["P", "4c", 0.073, 0.1273, 0.7344], ["P", "4c", 0.235, 0.4368, 0.2885], ["O", "4c", 0.0071, 0.9968, 0.3459], ["O", "4c", 0.0308, 0.6808, 0.657], ["O", "4c", 0.0409, 0.492, 0.8705], ["O", "4c", 0.0495, 0.1718, 0.8862], ["O", "4c", 0.0641, 0.7478, 0.1311], ["O", "4c", 0.0751, 0.2613, 0.6228], ["O", "4c", 0.1474, 0.5488, 0.3403], ["O", "4c", 0.1703, 0.3266, 0.1647], ["O", "4c", 0.1872, 0.8713, 0.5636], ["O", "4c", 0.1998, 0.0565, 0.7935]], "relaxed_in": "r²SCAN+U (U = 1.7 eV on Mn)", "before_relaxation": {"source": "a calculated one from the Materials Project", "space_group": "C2", "cell": {"a": 12.196, "b": 8.559, "c": 8.815, "beta": 106.9}, "sites": [["Rb", "4c", 0.2344, 0, 0.2565], ["Mn", "2a", 0, 0.3353, 0], ["Mn", "2b", 0, 0.8453, 0.5], ["H", "2a", 0, 0.7558, 0], ["H", "2b", 0, 0.2649, 0.5], ["P", "4c", 0.0283, 0.6223, 0.2298], ["P", "4c", 0.075, 0.1285, 0.7352], ["P", "4c", 0.2333, 0.4375, 0.2921], ["O", "4c", 0.0055, 0.998, 0.3442], ["O", "4c", 0.0343, 0.6829, 0.6576], ["O", "4c", 0.0427, 0.4929, 0.8711], ["O", "4c", 0.0533, 0.173, 0.889], ["O", "4c", 0.0638, 0.748, 0.1322], ["O", "4c", 0.076, 0.2628, 0.6231], ["O", "4c", 0.1447, 0.549, 0.343], ["O", "4c", 0.1687, 0.3262, 0.1689], ["O", "4c", 0.1877, 0.8739, 0.5593], ["O", "4c", 0.2022, 0.0572, 0.7918]]}}, "values": {"formation_energy_eV_per_atom": -2.321, "energy_above_hull_meV_per_atom": 0, "band_gap_eV": 1.22, "gap_is_direct": false, "least_direct_gap_eV": 1.24, "density_g_per_cm3": 2.93, "volume_Å3_per_atom": 13.96, "magnetic_order": "ferromagnetic", "kind_of_order_is_decided_in_this_method": false, "net_moment_μB_per_formula_unit": 4.0, "dimensions_of_bonding": 3, "is_polar": true, "nearest_neighbours_Å": {"H–O": 1.2, "P–O": 1.49, "Mn–O": 1.92, "Rb–O": 2.98}, "neighbours": {"Rb": "9 O at 2.98 to 3.54 Å [2 more O at 3.68 to 3.76 Å]", "Mn1 and Mn2": "6 O (4 at 1.92 to 1.93 and 2 at 2.17 to 2.21 Å) [MnO₆ octahedron, uneven bonds, angles 81 to 103°]", "H1 and H2": "2 O at 1.20 Å (175 to 179° apart)", "P1, P2 and P3": "4 O at 1.49 to 1.61 Å", "O1, O2 and O3": "1 P at 1.51 to 1.53 Å, 1 Mn at 1.92 to 1.93 Å (P–O–Mn 130 to 134°) and 1 Rb at 3.11 to 3.29 Å", "O4": "1 P at 1.51 Å and 1 Mn at 1.92 Å (P–O–Mn 146°)", "O5 and O6": "1 H at 1.20 Å, 1 P at 1.52 Å and 1 Rb at 3.01 to 3.03 Å", "O7": "2 P at 1.61 Å (127° apart) and 1 Rb at 3.41 Å", "O8": "1 P at 1.49 Å, 1 Mn at 2.17 Å (P–O–Mn 133°) and 1 Rb at 2.98 Å", "O9": "1 P at 1.49 Å, 1 Mn at 2.21 Å (P–O–Mn 128°) and 2 Rb at 3.10 and 3.54 Å", "O10": "2 P at 1.60 and 1.61 Å (131° apart)"}, "shortest_distances_of_other_pairs_Å": {"Rb–P": 3.75}, "lowest_mixture_of_other_formulas": [{"formula": "RbMnP4O12", "space_group": "P2_1", "share_of_atoms": 0.375, "formation_energy_eV_per_atom": -2.404, "structure_is_by_analogy": true}, {"formula": "RbMnP2O7", "space_group": "P2_1/c", "share_of_atoms": 0.344, "formation_energy_eV_per_atom": -2.458, "structure_is_from": "the Materials Project"}, {"formula": "RbH5P2O8", "space_group": "C2/c", "share_of_atoms": 0.167, "formation_energy_eV_per_atom": -1.87, "structure_is_from": "the Materials Project"}, {"formula": "MnHP2O7", "space_group": "P2_1/c", "share_of_atoms": 0.115, "formation_energy_eV_per_atom": -2.2, "structure_is_from": "the Materials Project"}], "energy_above_that_mixture_meV_per_atom": -11}, "notes_on_the_results": {"notes": ["Its formula gives only the ratio of its atoms. Judged by their distances, some form H2P3O10 and P3O10 groups.", "Another state ties with parallel spins, which are shown by convention.", "Through its 6 O, each Mn shares corners with 6 P. Through their 4 O, P1 and P2 each share corners with 2 Mn and 1 P (P–O–P 127 to 131°). Through its 4 O, P3 shares corners with 2 Mn and 2 P (P–O–P 127 to 131°). That count leaves out Rb.", "Another structure of this formula, one from the Materials Project in space group C2/c, is level with the crystal, and has nearly the same volume.", "The relaxed crystal is itself among the listed phases, one from the Materials Project, and the Materials Project or the COD lists a sample in its space group.", "The magnetic order is undecided, since the lowest states are too close to rank with confidence.", "The gap depends on the order: in r²SCAN+U and on the same k-points, another state, with opposed spins and no net moment, has a gap that is 0.08 eV wider.", "Occupations of the d shells' natural orbitals, out of 1 for each spin, with U = 1.7 eV on Mn: Mn1, majority 0.99 × 3, 0.98, 0.39 and minority 0.22, 0.14, 0.08, 0.06 × 2; Mn2, majority 1.00 × 2, 0.99, 0.98, 0.42 and minority 0.23, 0.13, 0.09, 0.05 × 2.", "The electrons with a U may settle in several states, and this is the lowest that a search found in this cell.", "The band gap is indirect, from Γ to the zone-boundary point k = (1, 0, 0). Both edges of the gap belong to the majority spin. The least direct gap within one spin lies at Γ. Here k is in the reciprocal axes of the conventional cell."]}, "run_times": {"relaxation_and_ground_state": ["The learned potential PET-OMat, first guess at the structure, which DFT may not use (32 atoms): 15 s on 4 vCPUs (Intel Xeon).", "r²SCAN+U single point, 23 runs (spin-polarised): from 13 s (32 atoms, 18 k-points, light settings) to 62 s (64 atoms, 48 k-points) on 16 vCPUs (AMD EPYC), summing to 10 min.", "r²SCAN+U search for the lowest filling of the orbitals, 2 runs (32 atoms, 9 k-points, spin-polarised, light settings): 37 to 52 s each on 4 vCPUs (AMD EPYC).", "r²SCAN+U relaxation (32 atoms, 24 k-points, spin-polarised, 7 steps): 37 s on 16 vCPUs (AMD EPYC).", "r²SCAN+U single point with band energies, 2 runs (32 atoms, 96 k-points, spin-polarised): 48 s (bands at 10 k-points) and 81 s (bands at 61 k-points) on 16 vCPUs (AMD EPYC).", "Together these used 3.6 vCPU-hours."]}}